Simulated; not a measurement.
{"formula": "FePd12Ag3", "space_group": "P4/mmm", "property": "relaxed structure and formation energy", "method": {"name": "r²SCAN", "program": "dft", "known_error": "On magnetic metals in our tests, it missed measured formation enthalpies by 0.08 eV per atom and volumes by 2% on average. Its competing phases and elements may have used any of our builds. Put on one zero, their energies agreed within 0.13 meV per atom in nine of ten, but about one magnetic run in fifty ended in another state."}, "notes": ["A learned potential took the relaxation's first steps, and DFT finished it. No distortion of lower symmetry was looked for, except any that an order of spins or orbitals brings, so the crystal may be unstable against one.", "The hull is built from a list of measured and predicted phases of these elements, in the same method. Most of those were relaxed by a learned potential and then loosely by DFT, which in a few left the potential's cell as it was.", "In our tests the cohesive energies of 22 transition metals missed by 0.4 eV per atom on average, and a compound carries its elements' errors in proportion.", "The states at the Fermi level are averaged over about 0.1 eV.", "A label such as Pd1 counts that element's sites, in the structure's order.", "The formation energy is relative to ferromagnetic bcc Fe, fcc Pd (ferromagnetic in r²SCAN, unlike the real metal; the moments lower that metal by about 10 meV per Pd atom) and fcc Ag.", "Our list of phases has no other structure of this formula, so none was compared.", "r²SCAN puts the magnetic metals Cr, Fe and Co too low in energy beside many of their compounds, so one that has been made can seem unstable, most of all where that element is among its competing phases. In our tests, the formation energies of CoSb, Co₂P, Zr₂Co, HfCo₂, FeGe, FeSi and Cr₃Si lay about 0.1 to 0.2 eV per atom above measured ones, but those of Pt's alloys with Cr or Fe (CrPt₃, FePt, FePt₃ and Fe₃Pt) lay about as far below.", "r²SCAN can give a metal moments that are too large, or that the real one lacks, and can choose the wrong order."], "values": {"formation_energy_eV_per_atom": -0.064, "energy_above_hull_meV_per_atom": 23, "cohesive_energy_eV_per_atom": 3.97, "band_gap_eV": 0.0, "states_at_fermi_level_per_eV_per_atom": 0.93, "unenhanced_sommerfeld_coefficient_mJ_per_K2_per_mol_of_atoms": 2.19, "density_g_per_cm3": 11.32, "volume_Å3_per_atom": 15.18, "magnetic_order": "ferromagnetic", "kind_of_order_is_decided_in_this_method": true, "net_moment_μB_per_formula_unit": 6.21, "dimensions_of_bonding": 3, "is_polar": false, "nearest_neighbours_Å": {"Fe–Pd": 2.69, "Pd–Pd": 2.69, "Pd–Ag": 2.79}, "neighbours": {"Fe": "12 Pd (8 at 2.69 and 4 at 2.79 Å) [cuboctahedron]", "Pd1": "8 Pd at 2.69 Å and 4 Fe at 2.79 Å [cuboctahedron]", "Pd2, Pd3 and Pd5": "4 Ag at 2.79 to 2.80 Å and 8 Pd at 2.79 to 2.81 Å [cuboctahedron]", "Pd4": "2 Fe at 2.69 Å, 8 Pd (2 at 2.69, 4 at 2.79 and 2 at 2.81 Å) and 2 Ag at 2.82 Å [cuboctahedron]", "Ag1 and Ag2": "12 Pd at 2.79 to 2.82 Å [cuboctahedron]"}, "shortest_distances_of_other_pairs_Å": {"Fe–Ag": 3.85, "Fe–Fe": 3.94, "Ag–Ag": 3.94}, "lowest_mixture_of_other_formulas": [{"formula": "FePd8", "space_group": "I4/mmm", "share_of_atoms": 0.562, "formation_energy_eV_per_atom": -0.104, "structure_is_from": "OQMD"}, {"formula": "PdAg", "space_group": "R-3m", "share_of_atoms": 0.375, "formation_energy_eV_per_atom": -0.076, "structure_is_from": "the Materials Project"}, {"formula": "Pd", "share_of_atoms": 0.062}], "energy_above_that_mixture_meV_per_atom": 23}, "structure": {"cell": {"a": 3.939, "c": 15.65}, "sites": [["Fe", "1a", 0, 0, 0], ["Pd", "1c", 0.5, 0.5, 0], ["Pd", "1d", 0.5, 0.5, 0.5], ["Pd", "2h", 0.5, 0.5, 0.2456], ["Pd", "4i", 0, 0.5, 0.1174], ["Pd", "4i", 0, 0.5, 0.3732], ["Ag", "1b", 0, 0, 0.5], ["Ag", "2g", 0, 0, 0.246]], "relaxed_in": "r²SCAN", "before_relaxation": {"source": "a calculated one from the Alexandria database", "space_group": "P4/mmm", "cell": {"a": 3.977, "c": 15.799}, "sites": [["Fe", "1a", 0, 0, 0], ["Pd", "1c", 0.5, 0.5, 0], ["Pd", "1d", 0.5, 0.5, 0.5], ["Pd", "2h", 0.5, 0.5, 0.2455], ["Pd", "4i", 0, 0.5, 0.1172], ["Pd", "4i", 0, 0.5, 0.373], ["Ag", "1b", 0, 0, 0.5], ["Ag", "2g", 0, 0, 0.2458]]}}, "run_times": {"relaxation_and_ground_state": ["The learned potential PET-OMat, first guess at the structure, which DFT may not use (16 atoms): 9 s on 4 vCPUs (Intel Xeon).", "r²SCAN single point, 3 runs (16 atoms): from 21 s (32 k-points, spin-polarised) to 56 s (196 k-points, spin-polarised, light settings) on 4 vCPUs (Intel Xeon), summing to 1.7 min.", "r²SCAN single point, 12 runs (spin-polarised): from 11 s (16 atoms, 256 k-points, light settings) to 2.7 min (32 atoms, 576 k-points) on 16 vCPUs (Intel Xeon), summing to 9.9 min.", "r²SCAN relaxation (16 atoms, 196 k-points, spin-polarised, 5 steps): 26 s on 16 vCPUs (Intel Xeon).", "r²SCAN single point (32 atoms, 324 k-points, spin-polarised): 5.8 min on 32 vCPUs (AMD EPYC).", "r²SCAN single point with band energies (16 atoms, 1,152 k-points, bands at 111 k-points, spin-polarised): 84 s on 16 vCPUs (Intel Xeon).", "Together these used 6.4 vCPU-hours."]}}